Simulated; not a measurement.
{"subject": "A step of wet etching: the V–O bond of VO(OH)₂–OVO(OH)₂, attacked in water by HF with H₃O⁺, with 3 further water molecules", "context": "The cluster is a free molecule that stands for one site of V₂O₅, with no lattice to hold it. A metal starts with at most four neighbours here, fewer than it has in many solids, and so may react far more easily than its film. Its levels include its uptake of water, which is taken to be fast, so they aren't like for like with a nonmetal's. It can take up only the case's own few waters, which it shares with any second metal, so it may still have too few. The etchant is met in acidified HF. Clusters and etchants are crossed systematically, so this needn't be a workable etch, and one step's rate isn't a film's etch rate.", "cluster_smiles": "[O]=[V]([OH])([OH])[O:2][V:1](=[O])([OH])[OH]", "etchant_smiles": "[FH:3].[OH3+]", "numbered_atoms": "1 is the centre, 2 leaves it, and 3 or an atom like it attacks. Protons on N, O, S and halogens are free to move, so the names are of the starting forms.", "total_charge": 1, "method": {"search": "A learned potential (OrbMol-v2), with a correction for the solvent that we fitted to DFT, searched at random for the complexes, intermediates and saddles, with protons passing directly or by way of the other molecules. It kept only paths on which the named etchant breaks the named bond, though a water may bind the centre too, and which leave the cluster's other bonds whole. So an attack by another of the molecules, on another bond or on a capping group may be faster. It also left out structures with a further bridge to a metal, which can be much lower. Most of that search ran on a quicker network that we taught to copy the potential, which then refined the lowest. A second search tried more of the waters on each metal, and other ways of sharing them and their protons, at the minima and saddles of the likelier paths, and a third did so again at those that then seemed to decide the barrier. DFT converged those that seemed clearly lower, and ωB97M-V chose among them. B3LYP-D4 binds each of a metal's ligands about 10 kJ/mol more weakly than ωB97M-V. That, and its liking for H₃O⁺, were then allowed for in choosing those forms, the paths and the side wells. All structures are closed shells, so no path by way of radicals, or of the solid's own electrons and holes, was searched.", "structures_and_vibrations": "B3LYP-D4 in PySCF, in a C-PCM continuum of water with SMD's radii (but at least 2 Å for metals), then converged the lowest candidates, followed each saddle downhill to both its ends by relaxations in short steps, and gave the vibrations, by differences of its forces. Its basis is def2-SVP on H to F, and def2-TZVP on heavier atoms without the main groups' f functions, with diffuse functions on N, chalcogens and halogens. Every structure, vibration and energy here is from DFT or beyond. ", "energies": "Final energies are single points by PySCF, in the def2-TZVPD basis with density fitting, in SMD's continuum of water at 25 °C, with SMD18's radii for Br and I and at least 2 Å for each metal. Elements past Kr have def2's scalar-relativistic core potentials, and there is no other relativity, no spin–orbit coupling and no counterpoise correction. The second continuum is C-PCM, with 1.2 times the van der Waals radii (1.32 Å for H, and at least 2.4 Å for metals) and no surface tensions. The values in a vacuum are on the same structures. There most ions with two or more negative charges don't bind their last electrons, which only the basis holds in. CCSD(T) is a composite estimate of its basis limit in a vacuum, with ωB97M-V's solvation energy added: Hartree–Fock in quadruple zeta, MP2's correlation extrapolated from triple and quadruple zeta (both by PySCF), and Psi4's DLPNO-CCSD(T) less its local MP2 in triple zeta, with its normal cut-offs, but for a tight one on pairs and looser ones on triples. The bases are jun-cc-pV(n+d)Z for H, B to F and Al to Cl, cc-pwCVnZ for the d block, and aug-cc-pwCVnZ less its highest diffuse shell for the heavier p block, with core potentials from Cu on. The d block's outer cores and the heavier p block's d shells are correlated, and other cores are frozen. On 14 small reactions of ours, the local approximation was 0.014 eV (0.6% of their mean size) from canonical CCSD(T) on average, and at most 0.04 eV (3%), and bound every complex a little too weakly.", "charges_and_bond_orders": "Charges, Wiberg's bond orders (both in intrinsic atomic orbitals) and frontier levels are ωB97M-V's in SMD. Atoms are numbered by their lines in that point's own structure, and angles are in degrees.", "free_energies": "A free energy adds to each method's energy the zero-point and thermal terms of a rigid rotor and harmonic oscillator, with Grimme's free-rotor entropy for soft modes, at 1 mol/L. Each state is the lowest arrangement that was found for it, with no symmetry number or entropy of conformers, so values are for one bond. Changes of conformer and of hydrogen bonds, the moves of protons away from an intermediate's centre or within the reactants' and products' complexes, and a metal's uptake of water are all taken to be fast.", "barriers_and_rates": "The barrier is the largest rise in free energy along the path, from the separate reactants, their complex, or any intermediate that is reached before that rise's top. B3LYP-D4, with estimated thermal terms, judges which minima off the path are so reached. But where such a minimum seemed deep enough to raise the barrier, and its way in lay within about 30 kJ/mol of that top, ωB97M-V at 25 °C settles it for all methods. Every method's barrier is along the path that is lowest by ωB97M-V, which needn't be its own lowest. Rates are Eyring's, with no tunnelling or recrossing. The continuum is that of pure water at 25 °C at every temperature, which is a rough stand-in for a hot or concentrated bath, and its own entropy is counted in the energy. Bringing molecules together costs a gas's entropy here, so a barrier from the separate reactants probably grows too fast with temperature, by roughly 15 kJ/mol in 100 K, and these rates give no reliable activation energy."}, "known_errors": "These calculations missed their check against measurements, in every method. On 31 measured rates of molecules in water, ωB97M-V's barriers are 13 kJ/mol (17%) off on average, which is over a hundredfold in rate. It orders 49 of 53 clearly different pairs of molecules' rates rightly, but its differences are about as far off as the measured ones are large. Against 19 etch rates of Si, Ge and their compounds, each taken as one site's barrier, it's 27 kJ/mol (30%) off, and orders only 16 of 21 clear pairs rightly, so it doesn't predict selectivities. Its 22 activation energies are 30 kJ/mol (51%) too low on average. No molecule tested an oxidation, fluoride's attack on Si, or any bond of Si or Ge but Si–O, and nothing tested HfO₂, ZrO₂, a low-k film or any III–V compound but AlN. For metals, ωB97M-V's barriers are 15 kJ/mol (29%) too low on average for eight exchanges on dissolved Al and Ga. Against nine etch rates of metals' oxides they are 44 (54%) too low, and order only 8 of 14 clear pairs rightly. In our own tests, three new searches in place of the one, with an earlier and less thorough way of following them up, moved 102 barriers by 4 kJ/mol (6%) on average, 13 of them by over 10, and by at most 26. Converging and vibrating the structures again in a triple-zeta basis on every atom moved 21 smaller cases' barriers by 1.2 kJ/mol (1.4%) on average, and by at most 4. The forces leave out the grid's response. Adding it, on a finer grid, moved 34 structures' free energies by 0.3 kJ/mol on average (0.4% of a typical barrier), and by at most 3.", "separate_reactants": {"about": "The zero of every level is the cluster alone at 1 mol/L, and the etchant together with its waters at 1 mol/L, each in the continuum. That leaves out the coming together of HF and H₃O⁺ from a dilute bath, whose free energy is +21 kJ/mol by ωB97M-V at 1 mol/L, from three waters round each. Its metal has taken up no more water there, so the other levels include any that it then binds.", "cluster": {"centre": "V6", "centre's_charge": 1.51, "centre's_neighbours": [{"atoms": "V6–O5", "group": "O(V), which leaves", "length_ang": 1.778, "bond_order": 0.85, "charge": -0.74, "hydrogen_bonds_accepted": 0}, {"atoms": "V6–O7", "group": "O", "length_ang": 1.576, "bond_order": 2.0, "charge": -0.51, "hydrogen_bonds_accepted": 0, "angle_from_the_leaving_atom": 110}, {"atoms": "V6–O8", "group": "OH", "length_ang": 1.769, "bond_order": 0.96, "charge": -0.75, "hydrogen_bonds_accepted": 0, "angle_from_the_leaving_atom": 109}, {"atoms": "V6–O9", "group": "OH", "length_ang": 1.768, "bond_order": 0.96, "charge": -0.75, "hydrogen_bonds_accepted": 0, "angle_from_the_leaving_atom": 109}], "highest_filled_eV": -11.368, "lowest_empty_eV": -0.835}, "etchant_with_its_waters": {"molecules": "HF + H₃O⁺ + 3 H₂O", "highest_filled_eV": -12.274, "imaginary_modes_counted_as_real_per_cm": ["30i"]}}, "mechanism": "binding first: the metal takes a new group, beside its waters or in place of one, and the bond breaks afterwards", "lowest_path_found": [{"point": "the reactants' complex", "molecules": "V₂H₄O₇ + F⁻ + 2 H₃O⁺ + 2 H₂O", "free_energy_at_25_C_kJ_per_mol": {"ωB97M-V": 28.3, "PBE0-D3(BJ)": 20.3, "r²SCAN-D4": 21.3, "LC-ωPBE-D3(BJ)": 27.3, "ωB97M-V in C-PCM": 50.0}, "energy_without_thermal_terms_by_ωB97M-V_kJ_per_mol": -53.8, "centre": "V6", "centre's_charge": 1.5, "centre's_neighbours": [{"atoms": "V6–O5", "group": "O(V), which leaves", "length_ang": 1.784, "bond_order": 0.84, "charge": -0.76, "hydrogen_bonds_accepted": 1}, {"atoms": "V6–O7", "group": "O", "length_ang": 1.575, "bond_order": 2.02, "charge": -0.48, "hydrogen_bonds_accepted": 0, "angle_from_the_leaving_atom": 108}, {"atoms": "V6–O8", "group": "OH", "length_ang": 1.762, "bond_order": 0.99, "charge": -0.73, "hydrogen_bonds_accepted": 0, "angle_from_the_leaving_atom": 110}, {"atoms": "V6–O9", "group": "OH", "length_ang": 1.776, "bond_order": 0.91, "charge": -0.73, "hydrogen_bonds_accepted": 1, "angle_from_the_leaving_atom": 109}]}, {"point": "saddle 1", "what": "Between the two ends of its descents, V6–F10 forms and H20 moves from F10 to O13.", "unstable_mode_per_cm": "152i", "that_mode_mostly_changes": ["O13–H20", "F10–H20", "V6–F10"], "free_energy_at_25_C_kJ_per_mol": {"ωB97M-V": 43.7, "PBE0-D3(BJ)": 42.6, "r²SCAN-D4": 36.5, "LC-ωPBE-D3(BJ)": 46.0, "ωB97M-V in C-PCM": 47.9}, "energy_without_thermal_terms_by_ωB97M-V_kJ_per_mol": -29.0, "centre": "V6", "centre's_charge": 1.52, "centre's_neighbours": [{"atoms": "V6–O5", "group": "O(V), which leaves", "length_ang": 1.809, "bond_order": 0.76, "charge": -0.73, "hydrogen_bonds_accepted": 0}, {"atoms": "V6–O7", "group": "O", "length_ang": 1.573, "bond_order": 2.06, "charge": -0.45, "hydrogen_bonds_accepted": 0, "angle_from_the_leaving_atom": 115}, {"atoms": "V6–O8", "group": "OH", "length_ang": 1.819, "bond_order": 0.8, "charge": -0.76, "hydrogen_bonds_accepted": 1, "angle_from_the_leaving_atom": 122}, {"atoms": "V6–O9", "group": "OH", "length_ang": 1.781, "bond_order": 0.97, "charge": -0.7, "hydrogen_bonds_accepted": 1, "angle_from_the_leaving_atom": 97}, {"atoms": "V6–F10", "group": "FH", "length_ang": 2.253, "bond_order": 0.17, "charge": -0.58, "hydrogen_bonds_accepted": 0, "angle_from_the_leaving_atom": 79}], "other_changing_bonds": [{"atoms": "F10–H20", "length_ang": 1.128, "bond_order": 0.42}, {"atoms": "O13–H20", "length_ang": 1.221, "bond_order": 0.4}]}, {"point": "intermediate 1", "what": "an intermediate with the bond whole, and a new group other than water on the metal", "molecules": "V₂H₂O₆F⁻ + 2 H₃O⁺ + 3 H₂O", "free_energy_at_25_C_kJ_per_mol": {"ωB97M-V": 11.0, "PBE0-D3(BJ)": -0.4, "r²SCAN-D4": 0.1, "LC-ωPBE-D3(BJ)": 11.7, "ωB97M-V in C-PCM": 20.7}, "energy_without_thermal_terms_by_ωB97M-V_kJ_per_mol": -76.9, "centre": "V6", "centre's_charge": 1.51, "centre's_neighbours": [{"atoms": "V6–O5", "group": "O(V), which leaves", "length_ang": 1.803, "bond_order": 0.77, "charge": -0.74, "hydrogen_bonds_accepted": 0}, {"atoms": "V6–O7", "group": "O", "length_ang": 1.637, "bond_order": 1.58, "charge": -0.66, "hydrogen_bonds_accepted": 2, "angle_from_the_leaving_atom": 109}, {"atoms": "V6–O8", "group": "O", "length_ang": 1.622, "bond_order": 1.7, "charge": -0.63, "hydrogen_bonds_accepted": 1, "angle_from_the_leaving_atom": 109}, {"atoms": "V6–F10", "group": "F", "length_ang": 1.781, "bond_order": 0.68, "charge": -0.53, "hydrogen_bonds_accepted": 0, "angle_from_the_leaving_atom": 110}]}, {"point": "held point 1", "what": "No lower saddle was found for this part, in which V6–O5 breaks. In its place this is the structure relaxed with O5–V6 held apart, from which DFT falls to the bonded side when it's let go.", "force_left_on_that_bond_eV_per_ang": 0.09, "free_energy_at_25_C_kJ_per_mol": {"ωB97M-V": 27.1, "PBE0-D3(BJ)": 55.3, "r²SCAN-D4": 48.6, "LC-ωPBE-D3(BJ)": 31.8, "ωB97M-V in C-PCM": 36.2}, "energy_without_thermal_terms_by_ωB97M-V_kJ_per_mol": -51.6, "centre": "V6", "centre's_charge": 1.57, "centre's_neighbours": [{"atoms": "V6–O5", "group": "O(V), which leaves", "length_ang": 3.567, "bond_order": 0, "charge": -0.57, "hydrogen_bonds_accepted": 0}, {"atoms": "V6–O7", "group": "O", "length_ang": 1.563, "bond_order": 2.1, "charge": -0.43, "hydrogen_bonds_accepted": 0, "angle_from_the_leaving_atom": 177}, {"atoms": "V6–O8", "group": "OH", "length_ang": 1.767, "bond_order": 0.96, "charge": -0.7, "hydrogen_bonds_accepted": 1, "angle_from_the_leaving_atom": 74}, {"atoms": "V6–O9", "group": "OH", "length_ang": 1.771, "bond_order": 0.94, "charge": -0.71, "hydrogen_bonds_accepted": 2, "angle_from_the_leaving_atom": 69}, {"atoms": "V6–F10", "group": "F", "length_ang": 1.759, "bond_order": 0.74, "charge": -0.49, "hydrogen_bonds_accepted": 0, "angle_from_the_leaving_atom": 71}], "other_imaginary_modes_counted_as_real_per_cm": ["128i"]}, {"point": "the products' complex", "molecules": "VH₃O₄ + VH₂O₃F + H₃O⁺ + 3 H₂O", "free_energy_at_25_C_kJ_per_mol": {"ωB97M-V": 19.4, "PBE0-D3(BJ)": 19.5, "r²SCAN-D4": 20.4, "LC-ωPBE-D3(BJ)": 18.2, "ωB97M-V in C-PCM": 26.6}, "energy_without_thermal_terms_by_ωB97M-V_kJ_per_mol": -56.8, "centre": "V6", "centre's_charge": 1.56, "centre's_neighbours": [{"atoms": "V6–O5", "group": "O(V), which leaves", "length_ang": 3.716, "bond_order": 0, "charge": -0.49, "hydrogen_bonds_accepted": 0}, {"atoms": "V6–O7", "group": "O", "length_ang": 1.57, "bond_order": 2.04, "charge": -0.47, "hydrogen_bonds_accepted": 0}, {"atoms": "V6–O8", "group": "OH", "length_ang": 1.78, "bond_order": 0.91, "charge": -0.73, "hydrogen_bonds_accepted": 1}, {"atoms": "V6–O9", "group": "OH", "length_ang": 1.734, "bond_order": 1.06, "charge": -0.69, "hydrogen_bonds_accepted": 1}, {"atoms": "V6–F10", "group": "F", "length_ang": 1.766, "bond_order": 0.72, "charge": -0.5, "hydrogen_bonds_accepted": 0}]}], "barrier": {"at_25_C_kJ_per_mol": {"ωB97M-V": 43.7, "PBE0-D3(BJ)": 55.7, "r²SCAN-D4": 48.6, "LC-ωPBE-D3(BJ)": 46.0, "ωB97M-V in C-PCM": 50.0}, "range_over_the_methods_kJ_per_mol": 12.0, "that_range_as_percent_of_ωB97M-V's_barrier": 27, "by_ωB97M-V_it_runs": "from the separate reactants to saddle 1", "its_parts_by_ωB97M-V_kJ_per_mol": {"energy_in_a_vacuum": -84.4, "the_continuum": 55.3, "zero_point_energy": 11.4, "thermal_enthalpy": -2.3, "minus_T_times_entropy": 63.6}, "the_same_rise_by_the_structures'_B3LYP-D4_kJ_per_mol": 35.1}, "rates": [{"celsius": 25, "barrier_by_ωB97M-V_kJ_per_mol": 43.7, "log10_of_the_rate_per_second_with_1_mol_per_L_of_etchant_with_its_parts_together": {"ωB97M-V": 5.1, "PBE0-D3(BJ)": 3.0, "r²SCAN-D4": 4.3, "LC-ωPBE-D3(BJ)": 4.7, "ωB97M-V in C-PCM": 4.0}}, {"celsius": 80, "barrier_by_ωB97M-V_kJ_per_mol": 55.7, "log10_of_the_rate_per_second_with_1_mol_per_L_of_etchant_with_its_parts_together": {"ωB97M-V": 4.6, "PBE0-D3(BJ)": 3.2, "r²SCAN-D4": 4.2, "LC-ωPBE-D3(BJ)": 4.3, "ωB97M-V in C-PCM": 3.7}}], "other_minima": [{"point": "intermediate 2", "what": "an intermediate with the bond whole, and a new group other than water on the metal", "molecules": "V₂H₅O₇F + H₃O⁺ + 3 H₂O", "free_energy_at_25_C_kJ_per_mol": {"ωB97M-V": 31.1, "PBE0-D3(BJ)": 38.0, "r²SCAN-D4": 32.7, "LC-ωPBE-D3(BJ)": 31.5, "ωB97M-V in C-PCM": 40.7}, "energy_without_thermal_terms_by_ωB97M-V_kJ_per_mol": -48.4, "centre": "V6", "centre's_charge": 1.48, "centre's_neighbours": [{"atoms": "V6–O5", "group": "OH(V), which leaves", "length_ang": 2.069, "bond_order": 0.34, "charge": -0.74, "hydrogen_bonds_accepted": 0}, {"atoms": "V6–O7", "group": "O", "length_ang": 1.627, "bond_order": 1.71, "charge": -0.61, "hydrogen_bonds_accepted": 1, "angle_from_the_leaving_atom": 92}, {"atoms": "V6–O8", "group": "O", "length_ang": 1.61, "bond_order": 1.82, "charge": -0.58, "hydrogen_bonds_accepted": 1, "angle_from_the_leaving_atom": 92}, {"atoms": "V6–O9", "group": "OH₂", "length_ang": 2.069, "bond_order": 0.31, "charge": -0.72, "hydrogen_bonds_accepted": 0, "angle_from_the_leaving_atom": 77}, {"atoms": "V6–F10", "group": "F", "length_ang": 1.819, "bond_order": 0.62, "charge": -0.56, "hydrogen_bonds_accepted": 0, "angle_from_the_leaving_atom": 156}]}], "ways_into_side_wells": [{"from": "intermediate 1", "to": "intermediate 2", "point": "saddle 2", "what": "Between the two ends of its descents, H20 moves from O12 to O5.", "unstable_mode_per_cm": "620i", "that_mode_mostly_changes": ["O12–H20", "O5–H20"], "free_energy_at_25_C_kJ_per_mol": {"ωB97M-V": 20.7, "PBE0-D3(BJ)": 36.5, "r²SCAN-D4": 21.8, "LC-ωPBE-D3(BJ)": 25.1, "ωB97M-V in C-PCM": 22.6}, "energy_without_thermal_terms_by_ωB97M-V_kJ_per_mol": -51.7, "note": "By ωB97M-V, with the thermal terms, it lies under a neighbouring minimum, and so is no barrier from that side.", "centre": "V6", "centre's_charge": 1.51, "centre's_neighbours": [{"atoms": "V6–O5", "group": "OH(V), which leaves", "length_ang": 2.029, "bond_order": 0.4, "charge": -0.75, "hydrogen_bonds_accepted": 0}, {"atoms": "V6–O7", "group": "O", "length_ang": 1.572, "bond_order": 2.12, "charge": -0.41, "hydrogen_bonds_accepted": 0, "angle_from_the_leaving_atom": 93}, {"atoms": "V6–O8", "group": "OH", "length_ang": 1.733, "bond_order": 1.18, "charge": -0.66, "hydrogen_bonds_accepted": 0, "angle_from_the_leaving_atom": 92}, {"atoms": "V6–O9", "group": "OH₂", "length_ang": 2.15, "bond_order": 0.26, "charge": -0.73, "hydrogen_bonds_accepted": 0, "angle_from_the_leaving_atom": 80}, {"atoms": "V6–F10", "group": "F", "length_ang": 1.802, "bond_order": 0.67, "charge": -0.53, "hydrogen_bonds_accepted": 0, "angle_from_the_leaving_atom": 158}, {"atoms": "V6–O11", "group": "OH₂", "length_ang": 2.333, "bond_order": 0.15, "charge": -0.76, "hydrogen_bonds_accepted": 0, "angle_from_the_leaving_atom": 82}], "other_changing_bonds": [{"atoms": "O5–H20", "length_ang": 1.178, "bond_order": 0.44}, {"atoms": "O12–H20", "length_ang": 1.238, "bond_order": 0.39}], "other_imaginary_modes_counted_as_real_per_cm": ["13i"]}], "net_reaction": {"about": "That bond's reaction with the neutral reagent, between separate molecules in the continuum with no explicit water, each at 1 mol/L but for water, which is pure. Against eight measured equilibria, ωB97M-V's net reactions are 28 kJ/mol (109%) too favourable for the four in which HF replaces a borate's OH, and 6 (47%) off on average for the rest. Against the NBS tables (Wagman et al., J. Phys. Chem. Ref. Data 11, Suppl. 2, 1982), ωB97M-V in SMD hydrates a lone HF 14 kJ/mol (43%) too weakly, and a water 4 kJ/mol (16%) too strongly, which by itself makes the side with HF too high.", "smiles": "F + [O]=[V]([OH])([OH])[O][V](=[O])([OH])[OH] >> [O]=[V]([OH])([OH])[F] + [O]=[V]([OH])([OH])[OH]", "free_energy_at_25_C_kJ_per_mol": {"ωB97M-V": -22.8, "PBE0-D3(BJ)": -17.9, "r²SCAN-D4": -22.4, "LC-ωPBE-D3(BJ)": -24.2, "CCSD(T)": -8.3, "ωB97M-V in C-PCM": -19.0}, "energy_without_thermal_terms_by_ωB97M-V_kJ_per_mol": -16.4}, "other_saddles_or_held_points": {"about": "These are the structures' own B3LYP-D4 energies, with no thermal terms, above the reactants' complex. None is on the paths above.", "list": [{"between": ["the products' complex", "intermediate 2"], "is_a_saddle": true, "energy_kJ_per_mol": 32.9, "changing_bonds_ang": ["O–V 3.15"]}, {"between": ["intermediate 1", "an intermediate with the bond whole, and a new group other than water on the metal"], "is_a_saddle": true, "energy_kJ_per_mol": 59.8, "changing_bonds_ang": ["V–F 2.23", "F–H 1.15", "O–H 1.21"]}, {"between": ["the reactants' complex", "an intermediate with the bond whole, and a new group other than water on the metal"], "is_a_saddle": true, "energy_kJ_per_mol": 62.7, "changing_bonds_ang": ["V–F 2.89"]}]}, "starts_in_the_search": 10090, "doubts": ["Some of these results are doubtful; see the notes after them."], "series": ["MO(OH)₂–OMO(OH)₂, in which what changes is the element M", "VO(OH)₂–OVO(OH)₂ with each etchant"], "structures_ang": {"the separate cluster": ["O -1.266 1.281 -1.543", "V -0.369 1.630 -0.294", "O 0.998 2.633 -0.795", "O -1.322 2.503 0.913", "O 0.250 0.132 0.435", "V 0.358 -1.636 0.282", "O -0.297 -2.088 -1.078", "O 2.061 -2.111 0.323", "O -0.491 -2.387 1.640", "H 1.143 2.862 -1.730", "H -2.273 2.673 0.785", "H 2.484 -2.547 -0.438", "H -1.276 -2.946 1.501"], "the reactants' complex": ["O 3.094 2.596 0.375", "V 1.834 1.694 0.678", "O 0.633 2.548 1.679", "O 2.382 0.273 1.537", "O 1.041 1.199 -0.846", "V -0.571 1.197 -1.610", "O -0.488 0.329 -2.922", "O -1.080 2.843 -1.978", "O -1.743 0.447 -0.507", "F 0.364 -1.199 2.250", "O -1.223 0.640 2.052", "O 0.166 -2.563 0.185", "O -2.237 -2.146 -0.859", "O 1.873 -1.552 -1.423", "H 0.736 3.469 1.979", "H 1.642 -0.339 1.845", "H -1.240 3.141 -2.891", "H -2.029 -0.497 -0.680", "H -0.658 1.459 2.103", "H -0.563 -0.172 2.187", "H -1.512 0.590 1.084", "H 1.791 -0.584 -1.313", "H 0.859 -2.170 -0.471", "H -0.749 -2.441 -0.213", "H -2.982 -2.533 -0.369", "H 0.220 -2.017 1.056", "H -2.341 -2.447 -1.777", "H 2.781 -1.765 -1.152"], "saddle 1": ["O 0.724 -3.221 -0.088", "V 0.755 -2.063 0.982", "O -0.900 -1.800 1.621", "O 1.840 -2.497 2.313", "O 1.314 -0.583 0.237", "V 1.564 0.374 -1.278", "O 3.065 0.498 -1.733", "O 0.493 1.773 -1.729", "O 0.861 -0.808 -2.410", "F 2.143 1.885 0.289", "O -1.585 0.832 1.606", "O -1.940 1.158 -0.932", "O 0.706 2.083 2.136", "O -1.836 -1.191 -1.886", "H -1.635 -2.358 1.312", "H 2.304 -3.353 2.327", "H 0.840 2.677 -1.632", "H 1.400 -1.203 -3.117", "H -1.862 1.059 0.081", "H 1.441 1.984 1.165", "H -0.177 1.644 1.960", "H -2.331 1.035 2.194", "H -1.057 1.530 -1.244", "H -1.976 0.197 -1.328", "H -1.402 -0.137 1.705", "H 0.524 3.020 2.318", "H -0.899 -1.206 -2.189", "H -2.374 -1.328 -2.681"], "intermediate 1": ["O -2.636 -0.053 1.405", "V -2.220 -1.673 0.757", "O -3.291 -2.729 1.222", "O -2.175 -1.582 -1.014", "O -0.644 -2.139 1.367", "V 1.134 -1.836 1.337", "O 1.411 -0.242 1.586", "O 1.704 -2.246 -0.125", "O -0.578 0.311 -2.315", "F 1.947 -2.798 2.597", "O 1.800 -0.429 -2.023", "O -0.554 1.507 1.642", "O 2.482 1.429 -0.350", "O -0.025 2.493 -0.641", "H -0.414 1.977 0.731", "H -2.760 -2.124 -1.574", "H 0.952 2.353 -0.638", "H 0.788 -0.162 -2.184", "H 2.182 0.334 -1.472", "H 3.380 1.776 -0.237", "H -0.576 1.126 -1.766", "H -1.172 -0.326 -1.858", "H -1.404 0.965 1.583", "H 0.201 0.844 1.716", "H -0.175 3.438 -0.799", "H 2.271 0.905 0.459", "H -3.415 0.086 1.973", "H 1.788 -1.204 -1.380"], "held point 1": ["O -0.647 1.268 0.011", "V -0.063 -0.576 -1.147", "O -0.103 -1.703 -2.294", "O 1.106 0.833 -2.100", "O 1.131 -0.982 -0.154", "V 2.760 1.750 1.461", "O 3.446 2.921 2.237", "O 2.610 2.193 -0.243", "O 1.148 1.465 2.136", "F 3.750 0.305 1.626", "O -0.899 -0.913 2.472", "O -1.604 -1.257 -0.067", "O -2.483 -3.647 -0.733", "O -1.627 0.538 -2.408", "H -2.236 1.160 -1.979", "H 1.656 1.364 -1.471", "H 2.989 3.022 -0.589", "H 0.602 1.461 -2.644", "H -1.557 1.260 0.347", "H -1.801 -4.154 -1.202", "H -0.140 -0.306 2.414", "H -0.076 1.388 0.800", "H -1.404 -1.206 0.915", "H -1.922 -2.185 -0.287", "H -2.185 -0.059 -2.931", "H -0.548 -1.709 2.901", "H 0.825 1.974 2.904", "H -2.726 -4.203 0.025"], "the products' complex": ["O -1.700 -0.621 0.687", "V -0.757 -1.913 -0.079", "O 0.981 -1.621 0.227", "O -1.228 -3.471 0.613", "O -0.997 -1.877 -1.634", "V -1.029 1.807 -2.120", "O -1.051 1.079 -3.511", "O -2.438 1.294 -1.161", "O 0.425 1.390 -1.272", "F -1.080 3.552 -2.384", "O -0.946 -0.140 3.299", "O 1.335 2.252 1.204", "O 2.175 -0.450 -1.901", "O 1.400 -0.041 2.305", "H 1.526 -1.296 -0.540", "H -1.577 -4.199 0.068", "H -2.042 0.116 0.122", "H 1.112 0.719 -1.589", "H 1.001 2.055 0.299", "H -1.397 -0.328 2.443", "H -3.193 0.864 -1.605", "H -1.132 -0.905 3.868", "H 1.432 0.904 1.882", "H 2.198 2.676 1.076", "H 3.108 -0.182 -1.861", "H 2.059 -0.881 -2.764", "H 0.493 -0.100 2.797", "H 1.321 -0.683 1.532"], "intermediate 2": ["O -1.029 0.103 -2.738", "V -1.069 -0.945 -1.286", "O -2.558 -1.225 -0.891", "O -0.227 -2.450 -1.614", "O -0.300 -0.106 0.111", "V 1.707 0.141 0.549", "O 2.134 -0.058 -1.009", "O 1.507 1.709 0.852", "O 1.143 -1.412 1.794", "F 3.278 -0.202 1.397", "O 0.784 3.436 -1.185", "O -1.789 0.551 2.034", "O 1.192 1.541 -2.800", "O -1.278 -2.025 2.755", "H -1.754 -2.701 2.244", "H -0.652 -3.321 -1.512", "H 0.307 1.086 -2.920", "H 0.224 -1.633 2.116", "H -1.850 0.442 -3.136", "H -0.933 0.215 0.880", "H 1.061 2.964 -0.364", "H 1.389 4.190 -1.273", "H -1.812 -0.340 2.455", "H -2.701 0.739 1.761", "H -1.250 -2.364 3.665", "H 1.688 0.912 -2.175", "H 1.772 -1.635 2.499", "H 1.017 2.387 -2.209"], "saddle 2": ["O -1.189 1.077 -2.752", "V -0.953 -0.513 -1.976", "O -2.329 -1.269 -1.968", "O 0.271 -1.466 -2.844", "O -0.434 -0.331 -0.283", "V 1.366 0.325 0.384", "O 0.730 1.517 1.188", "O 1.758 1.003 -1.162", "O 0.940 -1.184 1.856", "F 3.012 0.224 1.110", "O 2.094 -1.638 -0.645", "O -2.208 -0.458 1.352", "O 0.570 3.101 -2.045", "O -0.861 -0.272 3.643", "H -1.128 -0.830 4.392", "H 0.042 -2.318 -3.256", "H -0.185 2.550 -2.352", "H 0.342 -0.868 2.582", "H -2.065 1.320 -3.101", "H -1.287 -0.393 0.527", "H 1.914 -2.444 -0.136", "H 1.616 -1.758 -1.491", "H -2.821 0.282 1.205", "H -1.820 -0.335 2.262", "H -0.696 0.610 4.015", "H 1.365 1.901 -1.453", "H 1.748 -1.502 2.290", "H 0.208 3.667 -1.345"]}, "notes_on_the_results": {"doubts": ["For held point 1: a further imaginary mode of 128i cm⁻¹ remained, though it was pushed along that mode and relaxed again.", "For the separate cluster: CCSD's T1 diagnostic is large, at 0.034, so CCSD(T) is less sure than usual."]}, "run_times": ["search by a learned potential (OrbMol-v2) plus a model of solvation (28 atoms): 792 s on 32 vCPUs (AMD EPYC).", "convergence of saddles, with the descents to their ends, by B3LYP-D4 in C-PCM water, in PySCF, 15 runs (28 atoms): 388 to 2,404 s each on 16 vCPUs (AMD EPYC, Intel Xeon).", "relaxation of the lowest candidates by B3LYP-D4 in C-PCM water, in PySCF, 15 runs (28 atoms): 144 to 937 s each on 16 vCPUs (AMD EPYC, Intel Xeon).", "search by a learned potential (OrbMol-v2) plus a model of solvation, 5 runs (13 to 28 atoms): 111 to 1,916 s each on 16 vCPUs (AMD EPYC, Intel Xeon).", "vibrations by B3LYP-D4 in C-PCM water, in PySCF, 7 runs (28 atoms): 797 to 1,721 s each on 32 vCPUs (AMD EPYC, Intel Xeon).", "def2-TZVPD single points in PySCF, in four functionals in SMD water, and in ωB97M-V also in C-PCM and a vacuum, 19 runs (28 atoms): 1,075 to 1,808 s each on 8 vCPUs (AMD EPYC, Intel Xeon).", "relaxation of the lowest candidates by B3LYP-D4 in C-PCM water, in PySCF (13 atoms): 726 s on 8 vCPUs (AMD EPYC).", "vibrations by B3LYP-D4 in C-PCM water, in PySCF (13 atoms): 172 s on 16 vCPUs (AMD EPYC).", "relaxation of the lowest candidates by B3LYP-D4 in C-PCM water, in PySCF, 8 runs (2 to 15 atoms): 12 to 165 s each on 4 vCPUs (AMD EPYC, Intel Xeon).", "vibrations by B3LYP-D4 in C-PCM water, in PySCF, 4 runs (2 to 15 atoms): 7 to 311 s each on 4 vCPUs (AMD EPYC).", "search by a learned potential (OrbMol-v2) plus a model of solvation, 3 runs (2 to 8 atoms): 11 to 124 s each on 4 vCPUs (AMD EPYC).", "def2-TZVPD single points in PySCF, in four functionals in SMD water, and in ωB97M-V also in C-PCM and a vacuum, 5 runs (2 to 15 atoms): 11 to 550 s each on 4 vCPUs (AMD EPYC, Intel Xeon)."]}